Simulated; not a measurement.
{"formula": "Ag2ZnZr2F14", "space_group": "C2/m", "property": "orbital make-up of the electronic states", "method": {"name": "r²SCAN, with Löwdin's projections of the states", "program": "our DFT code", "known_error": "In our tests on 61 crystals, our DFT code and VASP agreed within 0.05 eV on a centre and 1 point on a share nine times in ten, but another choice of orbitals often changes a share by 10 to 60% of itself, and typically moves a centre by 0.1 eV, or by 0.3 for an early metal's d and 0.7 for a metal's p."}, "notes": ["Our DFT code projects the states on free atoms' orbitals, made orthogonal by Löwdin's method, and our own script averages over energy, so counts and shares are approximate.", "A shell's centre is the mean energy of the middle 80% of its filled states, over all its element's atoms, and its marks are the means around their 10% and 90% points. Its count includes its share of the bonds, so a formally empty shell has one too.", "What a shell has below the lowest energy that is counted, as in the 2s bands of N, O and F, is left out, so its count can be short.", "In our tests against measurement (in arXiv:1505.05245 and arXiv:2007.11150), r²SCAN put the d states of Zn and Cd 1.6 to 3.2 eV too high.", "Energies are from the valence-band top, and states are counted down to −12 eV, or −17 for Zn 3d. A shell may have gaps between its marks, so its centre is a mean and needn't be a level. Weight in a distant band can pull a mark far out, and the centre too.", "The shares of the highest filled and the lowest empty state are means over any states that are degenerate with them. Those within 0.3 eV can differ, since a flatter band nearby can outweigh that state.", "The rest of the states lies in shells that aren't named, such as most elements' outer s, or in no orbital, as between the atoms. Most metals' empty p shells aren't projected on, so their neighbours' counts and shares take in part of that weight.", "The remaining notes are on the crystal's structure and ground state.", "r²SCAN can choose the wrong magnetic order, or give one to a crystal that really has none."], "caution": "The crystal's structure or ground state is in some doubt; see the notes after the results.", "values": {"filled_shells": {"Ag 4d": {"electrons_per_atom": 9.3, "centre_eV": -2.05, "lower_mark_eV": -4.7, "upper_mark_eV": -0.6}, "Zn 3d": {"electrons_per_atom": 10.0, "centre_eV": -3.11, "lower_mark_eV": -4.9, "upper_mark_eV": -1.2}, "Zr 4d": {"electrons_per_atom": 1.5, "centre_eV": -4.24, "lower_mark_eV": -5.6, "upper_mark_eV": -2.5}, "F 2p": {"electrons_per_atom": 5.6, "centre_eV": -3.15, "lower_mark_eV": -5.1, "upper_mark_eV": -1.5}}, "shares_within_0.3_eV_of_the_valence_band_top_percent": {"Ag 4d": 53, "F 2p": 42, "Zr 4d": 1, "the rest": 4}, "shares_within_0.3_eV_of_the_conduction_band_bottom_percent": {"Ag 4d": 60, "F 2p": 35, "Zr 4d": 1, "the rest": 3}, "shares_of_the_highest_filled_state_percent": {"Ag 4d": 49, "F 2p": 46, "Zn 3d": 1, "Zr 4d": 1, "the rest": 4}, "shares_of_the_lowest_empty_state_percent": {"Ag 4d": 63, "F 2p": 31, "Zr 4d": 1, "the rest": 5}}, "structure": {"cell": {"a": 9.021, "b": 6.643, "c": 9.157, "beta": 91}, "sites": [["Ag", "4i", 0.1915, 0, 0.3881], ["Zn", "2a", 0, 0, 0], ["Zr", "4i", 0.392, 0, 0.7946], ["F", "2b", 0, 0.5, 0], ["F", "2c", 0, 0, 0.5], ["F", "4i", 0.1926, 0, 0.8866], ["F", "4i", 0.4011, 0, 0.2871], ["F", "8j", 0.0847, 0.202, 0.1428], ["F", "8j", 0.1835, 0.32, 0.3796]], "relaxed_in": "r²SCAN", "starting_structure": "a calculated one from the Materials Project"}, "ground_state": {"method": "r²SCAN", "program": "our DFT code", "energy_above_hull_meV_per_atom": 7, "magnetic_order": "antiferromagnetic"}, "notes_on_the_results": {"notes": ["The remaining notes are on the crystal's structure and ground state.", "Without a U, the gap in r²SCAN of a compound with moments on an open d shell can be several times too narrow."]}, "run_times": {"this_property": ["Our DFT code, r²SCAN single point with density of states (38 atoms, 45 k-points, 360-point k-mesh for the density of states, spin-polarised): 11 min on 16 vCPUs (Intel Xeon)."]}}